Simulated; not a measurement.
{"formula": "LaHfF7", "space_group": "P2_1", "property": "elastic stiffness", "method": {"name": "r²SCAN, from the stresses under strains of about 1% with the atoms relaxed, at 0 K", "program": "dft", "known_error": "In our tests of r²SCAN on semiconductors and insulators without moments, the bulk modulus was typically 6% from the measured one (167 crystals), and the shear modulus 4%, mostly too high (57)."}, "notes": ["The constants are the independent ones, in Voigt's notation, with x along a and y in the plane of a and b.", "The first three moduli are a polycrystal's, as Hill's means of Reuss's and Voigt's bounds, and they give the sound speeds and the Debye temperature. The hydrostatic bulk modulus is a single crystal's, in the limit of zero pressure. The minimum conductivity is Cahill's estimate of what vibrations alone would carry in the same solid fully disordered, at high temperature, and isn't the crystal's.", "An elastically stable crystal can still have unstable vibrations.", "The values leave out spin–orbit coupling.", "The remaining notes are on the crystal's structure and ground state.", "The gap of a halide in r²SCAN is typically 25 to 35% too narrow, by our tests."], "caution": "Some of these results are doubtful; see the notes after them.", "values": {"bulk_modulus_GPa": 43.4, "shear_modulus_GPa": 23.2, "young_modulus_GPa": 59.0, "poisson_ratio": 0.27, "elastically_stable": true, "elastic_constants_GPa": {"C11": 77.1, "C12": 47.0, "C13": 25.8, "C22": 50.6, "C23": 15.9, "C33": 112, "C44": 17.9, "C55": 17.7, "C66": 62.0, "C15": 4.8, "C25": 8.0, "C35": -6.9, "C46": 1.9}, "density_g_per_cm3": 4.81, "hydrostatic_bulk_modulus_GPa": 40.4, "bulk_modulus_bounds_GPa": [40.4, 46.4], "shear_modulus_bounds_GPa": [16.7, 29.6], "universal_anisotropy_index": 4.0, "bulk_over_shear_modulus": 1.87, "young_moduli_along_x_y_z_GPa": [32.1, 20.4, 99.3], "linear_compressibilities_along_x_y_z_per_TPa": [-0.3, 19.2, 5.86], "longitudinal_sound_speed_km_per_s": 3.93, "transverse_sound_speed_km_per_s": 2.19, "mean_sound_speed_km_per_s": 2.44, "debye_temperature_K": 281, "minimum_lattice_thermal_conductivity_W_per_m_K": 0.69}, "structure": {"cell": {"a": 6.344, "b": 5.887, "c": 8.525, "beta": 102.42}, "sites": [["La", "2a", 0.159, 0, 0.1879], ["Hf", "2a", 0.3097, 0.0101, 0.7233], ["F", "2a", 0.0704, 0.7851, 0.7126], ["F", "2a", 0.063, 0.6757, 0.0294], ["F", "2a", 0.1035, 0.2719, 0.7071], ["F", "2a", 0.2638, 0.0006, 0.4841], ["F", "2a", 0.3539, 0.0195, 0.9629], ["F", "2a", 0.4584, 0.7428, 0.2702], ["F", "2a", 0.459, 0.2719, 0.257]], "relaxed_in": "r²SCAN", "starting_structure": "a calculated one from the Materials Project"}, "ground_state": {"method": "r²SCAN", "program": "dft", "energy_above_hull_meV_per_atom": 27, "magnetic_order": "none"}, "notes_on_the_results": {"notes": ["The crystal is so anisotropic that its polycrystal's shear modulus, and what follows from that, is only a rough guide."]}, "run_times": {"this_property": ["r²SCAN relaxation in a fixed cell for the elastic constants, 9 runs (18 atoms, 60 k-points): from 21 s to 37 s (both of those: 5 steps) on 16 vCPUs (AMD EPYC), summing to 4.3 min."]}}